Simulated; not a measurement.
{"formula": "ThOSe", "space_group": "P4/nmm", "property": "point defect", "of": {"defect": "Th vacancy"}, "method": {"name": "r²SCAN supercell at one k-point, searched from several starting structures in PBEsol, corrected for its size, and set against HSE06's band edges", "program": "VASP 6.6.1, with our DFT code for the band edges and the permittivity, and pydefect 0.10.1 for the correction"}, "notes": ["Charges from +2 to −4 were calculated, in a supercell of 48 atoms whose images lie 10.7 Å apart. There, at one mean-value k-point, away from Γ, VASP relaxed 34 defect structures with PBEsol, and then, with r²SCAN, the best at each charge that the defect held. A relaxation stops, often at its first step in the second functional, once it is predicted to gain under 4 meV more in the first or 8 meV in the second, and that gain is counted. One that runs out of steps may have up to 50 meV left. The size correction (after Kumagai and Oba) uses a static permittivity of 22 to 26 by axis.", "At a charge of −2 or above, the vacancy's holes can bond the anions around it in many ways. So further starting structures brought those anions together, or moved one towards the empty site. The most promising new structures, if any, were also relaxed in r²SCAN, and count where it finds them clearly lower. A still lower one isn't ruled out. Much of the conduction-band bottom lies on Th, whose 5f levels r²SCAN misplaces, so the defect's levels are less sure than usual.", "The remaining notes are on the crystal's structure and ground state.", "The gap in r²SCAN is typically 20 to 30% too narrow, by our tests.", "With spin–orbit coupling a gap in r²SCAN is usually too narrow, so it needn't be nearer the real one than the gap without."], "caution": "Some of these results are doubtful; see the notes after them.", "structure": {"origin_choice": 2, "cell": {"a": 4.038, "c": 7.071}, "sites": [["Th", "2c", 0.25, 0.25, 0.1876], ["O", "2a", 0.75, 0.25, 0], ["Se", "2c", 0.25, 0.25, 0.6384]], "relaxed_in": "r²SCAN", "starting_structure": "a measured one from the Crystallography Open Database"}, "values": {"host_band_gap_eV": 1.61, "stable_charges": [0, -4], "further_charges_may_be_stable": true, "transition_levels": [{"charges": "0/-4", "above_valence_band_eV": 0.54, "below_conduction_band_eV": 1.07}], "formation_energy_with_fermi_level_at_valence_band_top_eV": {"+2": 3.46, "0": 3.38, "-2": 4.53, "-4": 5.52}, "formation_energy_with_fermi_level_in_mid_gap_eV": 2.3, "growth_for_these_energies": {"favours_the_defect": "most", "chemical_potentials_from_elements_at_0_K_eV": {"Th": -6.77}, "in_equilibrium_with": ["elemental Se", "solid ThO₂ from the Materials Project"]}, "opposite_growth": {"chemical_potentials_from_elements_at_0_K_eV": {"Th": -0.11}, "in_equilibrium_with": ["solid ThO₂ from the Materials Project", "solid ThSe from the Materials Project"], "adds_to_formation_energy_eV": 6.66}}, "ground_state": {"method": "r²SCAN", "program": "our DFT code", "energy_above_hull_meV_per_atom": 0, "magnetic_order": "none"}, "notes_on_the_results": {"notes": ["Aligned by the mean electrostatic potential, HSE06's valence-band top lies 0.28 eV below r²SCAN's, and its conduction-band bottom 0.09 eV above r²SCAN's, whose gap is 1.24 eV with the supercell's settings. These values leave out spin–orbit coupling, which narrows the ground state's gap by 0.20 eV. Unless it is said below, a deep level stays put while those edges move, so its depth changes by that edge's shift.", "The level (0/−4) is where those two charges cross, but the charge −1 may be stable between them, since its hole might trap itself in so polar a crystal, and no distortion that would trap it was calculated. The charge of 0 may not be stable at all, since the state at a charge of −1 may lie lower. No positive state was found to be stable in the gap (though the crossing (+2/0) lies only 0.04 eV inside the valence band).", "At a charge of −4, its 4 nearest O (at first 2.42 Å away) move about 0.25 Å outwards. At a charge of 0, one Se atom nearby moves 2.3 Å towards the site, and then has 2 Se at 2.37 to 2.40 Å and 1 O at 2.69 Å.", "At a charge of −2 it or the atoms near it can rearrange, but the best such structure that was found misses being stable by 0.08 eV where it comes nearest: its 4 nearest O (at first 2.42 Å away) move about 0.25 Å outwards, and two Se have formed a bond of 2.40 Å.", "The following capture's numbers are only for information, and aren't settled, since one of its two states is never stable. At a charge of −3 the defect can capture an electron from the conduction-band bottom, which frees 1.13 eV. The atoms then move, by 3.5 amu^½ Å in mass-weighted distance, and give 0.70 eV to phonons, so the emission peaks at 0.44 eV. Of that relaxation, 0.27 eV is the correction for the cell's size, mostly for the ions' polarisation beyond it. The motion and its forces are only those within the cell. By the forces that set off that motion, the phonons' mean energy is 23 meV, and so the Huang–Rhys factor is 30. That makes the band 0.30 eV wide at half its height in the cold, and 0.46 eV at 300 K. The two states' parabolas cross 0.07 eV up, which is the classical barrier to capture without light. Any error in HSE06's gap passes into these energies. This capture is at the level (−3/−4), 0.48 eV above the valence-band top and 1.13 eV below the conduction-band bottom. That isn't among the levels above, since the state at a charge of −3 misses being stable by 0.06 eV where it comes nearest. In that state the hole traps itself. It is shared by two Se, which close from 3.47 to 3.06 Å and hold 35% and 23% of its orbital.", "These further numbers aren't settled. By r²SCAN's own states, at +2, 0, −1, −2 and −4, without the trapped one, (−1/−2) lies 0.01 eV inside the valence band, and (0/−4) lies 0.54 eV above the valence-band top.", "With the Fermi level at the valence-band top, the formation energy is 5.04 eV at a charge of −3. By these runs that charge is never stable.", "O₂ is taken as no richer than at 1000 K and 1 bar, and all else is at 0 K. With the Fermi level less than 0.23 eV below the conduction-band bottom its energy is below zero, so it would form until it had pushed the Fermi level back.", "The size correction reaches 2.9 eV, so the energy at a charge of −4 is less sure. Only the nearest neighbours are listed, so longer bonds may be left out."], "on_the_method": {"known_error": "This sort of defect wasn't checked systematically, but donors' levels deeper than 0.1 eV were 0.4 eV from measured ones on average, and anion vacancies' 0.6 eV; formation energies were 0.5 eV off for Schottky and Frenkel pairs, nearly all in halides, and a like calculation of neutral oxygen vacancies was 0.8 eV off."}}, "run_times": {"this_property": ["Our DFT code, r²SCAN single point (6 atoms, 72 k-points): 6 s on 4 vCPUs (AMD EPYC).", "Our DFT code, HSE06 single point (6 atoms, 128 k-points): 35 s on 16 vCPUs (AMD EPYC).", "Our DFT code, r²SCAN single point with band energies (6 atoms, 144 k-points, bands at 4 k-points): 7 s on 4 vCPUs (AMD EPYC).", "Our DFT code, r²SCAN DFPT Γ-point phonons, permittivity and Born charges with their ground state (6 atoms, 192 k-points, further k-points of its own for the field's response): 34 s on 16 vCPUs (AMD EPYC).", "pydefect, finite-size charge corrections, 38 runs: 2 to 3 s each on 4 vCPUs, summing to 90 s.", "Its runs, timed or not, include those on the perfect crystal, and any on an element, but not those behind its hull of competing phases."]}}